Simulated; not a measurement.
{"formula": "SrCaZn", "space_group": "I4mm", "property": "relaxed structure and formation energy", "method": {"name": "r²SCAN", "program": "dft", "known_error": "On alloys and other crystals with few anions or none in our tests, it missed measured formation enthalpies by 0.05 eV per atom and volumes by 1.5% on average. Its competing phases and elements may have used any of our builds. Put on one zero, their energies agreed within 0.13 meV per atom in nine of ten, but about one magnetic run in fifty ended in another state."}, "notes": ["A learned potential took the relaxation's first steps, and DFT finished it. No distortion of lower symmetry was looked for, except any that an order of spins or orbitals brings, so the crystal may be unstable against one.", "The states at the Fermi level are averaged over about 0.1 eV."], "values": {"formation_energy_eV_per_atom": null, "cohesive_energy_eV_per_atom": 1.92, "band_gap_eV": 0.0, "states_at_fermi_level_per_eV_per_atom": 0.62, "unenhanced_sommerfeld_coefficient_mJ_per_K2_per_mol_of_atoms": 1.47, "density_g_per_cm3": 3.17, "volume_Å3_per_atom": 33.74, "magnetic_order": "ferrimagnetic", "kind_of_order_is_decided_in_this_method": true, "net_moment_μB_per_formula_unit": 0.04, "dimensions_of_bonding": 3, "is_polar": true, "nearest_neighbours_Å": {"Ca–Zn": 3.17, "Sr–Zn": 3.35}, "neighbours": {"Sr": "4 Zn at 3.35 Å, 5 Ca (1 at 3.62 and 4 at 4.24 Å) and 4 Sr at 3.84 Å", "Ca": "4 Zn at 3.17 Å, 5 Sr (1 at 3.62 and 4 at 4.24 Å) and 4 Ca at 3.84 Å", "Zn": "4 Ca at 3.17 Å and 4 Sr at 3.35 Å"}, "shortest_distances_of_other_pairs_Å": {"Zn–Zn": 3.84}, "energy_above_hull_meV_per_atom": null}, "structure": {"cell": {"a": 3.836, "c": 13.757}, "sites": [["Sr", "2a", 0, 0, 0], ["Ca", "2a", 0, 0, 0.2629], ["Zn", "2a", 0, 0, 0.643]], "relaxed_in": "r²SCAN", "before_relaxation": {"source": "a calculated one from the Open Quantum Materials Database", "space_group": "I4mm", "cell": {"a": 3.834, "c": 13.498}, "sites": [["Sr", "2a", 0, 0, 0], ["Ca", "2a", 0, 0, 0.2702], ["Zn", "2a", 0, 0, 0.6475]]}}, "notes_on_the_results": {"notes": ["The energy above the hull has no value, since the competing phases weren't searched for spins that no one atom holds, which could lower them too. Nor were the elements, so the formation energy, which such spins could change by much of its size, has no value either.", "The spin density's absolute value adds up to 0.42 μB per formula unit, and the moments within atomic spheres, without their signs, to 0.05. Before it's relaxed, this state lies 1.4 meV per atom below the one without spin, and 1.6 on a finer k-mesh. DFT often gives a metal weak moments that the real one lacks, so this one's may not be real."]}, "run_times": {"relaxation_and_ground_state": ["The learned potential PET-MAD, first guess at the structure, which DFT may not use (3 atoms): 19 s on 4 vCPUs (AMD EPYC).", "r²SCAN single point, 4 runs (3 atoms): from 5 s (400 k-points, light settings) to 14 s (400 k-points, spin-polarised, light settings) on 4 vCPUs (AMD EPYC), summing to 39 s.", "r²SCAN relaxation, 2 runs (3 atoms, 400 k-points, spin-polarised, 6 steps): 34 s each on 4 vCPUs (AMD EPYC).", "r²SCAN relaxation (3 atoms, 2,304 k-points, 6 steps): 18 s on 16 vCPUs (Intel Xeon).", "r²SCAN single point, 14 runs: from 9 s (3 atoms, 200 k-points, light settings) to 4.7 min (3 atoms, 6,561 k-points, spin-polarised) on 4 vCPUs (Intel Xeon), summing to 11 min.", "r²SCAN relaxation (3 atoms, 2,304 k-points, spin-polarised, 5 steps): 3.3 min on 4 vCPUs (Intel Xeon).", "r²SCAN single point with band energies (3 atoms, 2,304 k-points, bands at 210 k-points, spin-polarised): 2.6 min on 4 vCPUs (Intel Xeon).", "Together these used 79 vCPU-minutes."]}}